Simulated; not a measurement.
{"formula": "TaVNiPt", "space_group": "Pmmm", "property": "Bader charges", "method": {"name": "r²SCAN, with Bader's analysis of the density", "program": "our DFT code", "known_error": "In our tests on over 100 crystals, our DFT code's and VASP's mean charges of an element differed by 0.01 e in the median, and by about 0.3 e at most, in perchlorates, where our DFT code's match a calculation with all the electrons."}, "notes": ["A Bader charge is not an oxidation state: in a salt it's usually smaller, and in an alloy it also counts how the atoms share the space.", "Our own script averages the atoms' charges, and gives any maximum of the density on a bond between two like atoms of a non-metal or metalloid to those atoms.", "Electrons between the atoms, as in an electride, count as an atom's unless the density has a maximum there.", "The values leave out spin–orbit coupling."], "values": {"mean_charges_e": {"Ta": 1.05, "V": 0.9, "Ni": -0.42, "Pt": -1.53}, "mean_basin_volumes_Å3": {"Ta": 13.7, "V": 10.1, "Ni": 12.4, "Pt": 19.7}}, "structure": {"cell": {"a": 3.692, "b": 3.842, "c": 3.942}, "sites": [["Ta", "1a", 0, 0, 0], ["V", "1f", 0.5, 0.5, 0], ["Ni", "1d", 0.5, 0, 0.5], ["Pt", "1g", 0, 0.5, 0.5]], "relaxed_in": "r²SCAN", "starting_structure": "a calculated one from the Alexandria database"}, "ground_state": {"method": "r²SCAN", "program": "our DFT code", "energy_above_hull_meV_per_atom": 71, "magnetic_order": "none"}, "run_times": {"this_property": ["Our DFT code, r²SCAN single point with Bader charges (4 atoms, 3,744 k-points): 92 s on 4 vCPUs (Intel Xeon)."]}}